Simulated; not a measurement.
{"formula": "SrAgSeF", "space_group": "P4/nmm", "property": "phonon spectrum", "method": {"name": "harmonic phonons by finite displacements in r²SCAN", "program": "The DFT code for the forces and phonopy 4.13 for the interpolation, with our own scripts for the force constants and sums", "known_error": "In our tests of r²SCAN on insulators without moments, the highest optical frequency at Γ, without any longitudinal shift, was typically 1.3% from the measured one (91 crystals) and the entropy at 298 K 1.2% (62), with nine in ten within about 6 and 4%, but one soft polar mode was 30% too low."}, "notes": ["The force constants are from frozen waves at 8 distinct wavevectors, on a superlattice that is at least 11 Å across.", "The LO–TO splitting is from Born charges and ε∞ found by perturbation theory with r²SCAN.", "The optical frequencies at Γ are without the shift of the longitudinal modes.", "The sums over the modes are given whether or not the crystal survives to each temperature, and leave out anharmonicity and thermal expansion.", "An instability between the calculated wavevectors could be missed, as could a weak one to a uniform strain.", "The Debye temperature is that of a Debye spectrum with the same mean frequency, and can lie far from the usual one, which rests on the sound waves.", "The dispersion's lines are in the reciprocal axes of the conventional cell, and run from Γ up to the wave that doubles the primitive cell. A point with * is interpolated, which is least sure for the lowest branches, and can make a real mode imaginary. At ζ = 0 the longitudinal modes have their shift for that direction.", "The remaining notes are on the crystal's structure and ground state.", "r²SCAN puts Cu's and Ag's filled d levels too high, so such a compound's gap is typically 0.6 to 1.1 eV too narrow, and can close."], "structure": {"origin_choice": 2, "cell": {"a": 4.159, "c": 9.329}, "sites": [["Ag", "2a", 0.75, 0.25, 0], ["Sr", "2c", 0.25, 0.25, 0.3523], ["Se", "2c", 0.25, 0.25, 0.8025], ["F", "2b", 0.75, 0.25, 0.5]], "relaxed_in": "r²SCAN", "starting_structure": "a calculated one, made by putting other elements into a structure from the Materials Project or the Crystallography Open Database and relaxing it with the learned potential PET-OMat"}, "values": {"has_imaginary_modes": false, "highest_frequency_cm-1": 365, "optical_frequencies_at_gamma_cm-1": [43, 43, 66, 79, 79, 88, 102, 102, 111, 111, 135, 135, 136, 144, 178, 224, 224, 228, 285, 285, 288], "highest_longitudinal_frequency_at_gamma_cm-1": 365, "frequencies_at_zone_boundary_cm-1": {"Z": [29, 29, 41, 41, 51, 66, 70, 77, 77, 92, 92, 120, 120, 133, 133, 150, 167, 180, 224, 224, 228, 285, 285, 365], "M": [31, 31, 54, 54, 82, 82, 104, 104, 115, 115, 142, 142, 145, 145, 153, 153, 172, 172, 200, 200, 237, 237, 315, 315], "A": [31, 31, 54, 54, 84, 84, 102, 102, 114, 114, 142, 142, 149, 149, 154, 154, 170, 170, 200, 200, 237, 237, 314, 314], "X": [54, 54, 66, 66, 72, 72, 93, 93, 96, 96, 107, 107, 139, 139, 151, 151, 170, 170, 243, 243, 255, 255, 280, 280], "R": [56, 56, 66, 66, 73, 73, 86, 86, 94, 94, 108, 108, 138, 138, 156, 156, 169, 169, 243, 243, 255, 255, 280, 280]}, "dispersion_cm-1": {"(ζ, 0, 0)": {"ζ = 0": [0, 0, 0, 43, 47, 66, 79, 79, 88, 102, 111, 111, 135, 135, 135, 136, 144, 178, 224, 228, 269, 285, 285, 288], "ζ = 1/8*": [21, 24, 36, 50, 56, 66, 75, 80, 90, 103, 110, 119, 132, 133, 136, 141, 149, 172, 226, 229, 272, 277, 283, 289], "ζ = 1/4*": [38, 46, 50, 64, 65, 71, 79, 86, 88, 104, 107, 126, 129, 136, 139, 153, 159, 160, 231, 232, 264, 276, 277, 286], "ζ = 3/8*": [53, 55, 55, 66, 75, 77, 80, 81, 102, 103, 104, 116, 132, 138, 151, 151, 164, 168, 236, 242, 253, 267, 278, 283], "ζ = 1/2": [54, 54, 66, 66, 72, 72, 93, 93, 96, 96, 107, 107, 139, 139, 151, 151, 170, 170, 243, 243, 255, 255, 280, 280]}, "(ζ, ζ, 0)": {"ζ = 0": [0, 0, 0, 43, 47, 66, 79, 79, 88, 102, 111, 111, 135, 135, 135, 136, 144, 178, 224, 228, 269, 285, 285, 288], "ζ = 1/8*": [26, 33, 47, 52, 65, 66, 72, 82, 91, 110, 116, 119, 130, 134, 139, 142, 153, 167, 221, 230, 273, 275, 278, 292], "ζ = 1/4": [31, 54, 56, 67, 71, 72, 86, 88, 101, 123, 125, 130, 130, 138, 149, 151, 155, 162, 213, 233, 249, 257, 294, 302], "ζ = 3/8*": [31, 47, 54, 55, 77, 83, 91, 105, 106, 118, 138, 142, 143, 146, 152, 152, 165, 165, 205, 216, 236, 245, 308, 311], "ζ = 1/2": [31, 31, 54, 54, 82, 82, 104, 104, 115, 115, 142, 142, 145, 145, 153, 153, 172, 172, 200, 200, 237, 237, 315, 315]}, "(0, 0, ζ)": {"ζ = 0": [0, 0, 0, 43, 43, 66, 79, 79, 93, 102, 102, 111, 111, 135, 135, 144, 170, 178, 224, 224, 228, 285, 285, 365], "ζ = 1/8*": [10, 10, 15, 43, 43, 66, 79, 79, 91, 100, 100, 113, 113, 135, 135, 145, 170, 178, 224, 224, 228, 285, 285, 365], "ζ = 1/4*": [19, 19, 30, 42, 42, 66, 78, 78, 84, 96, 96, 116, 116, 134, 134, 147, 169, 179, 224, 224, 228, 285, 285, 365], "ζ = 3/8*": [26, 26, 42, 42, 44, 66, 76, 78, 78, 93, 93, 119, 119, 133, 133, 149, 167, 180, 224, 224, 228, 285, 285, 365], "ζ = 1/2": [29, 29, 41, 41, 51, 66, 70, 77, 77, 92, 92, 120, 120, 133, 133, 150, 167, 180, 224, 224, 228, 285, 285, 365]}}, "density_of_states": {"bin_width_cm-1": 20, "percent_of_modes": [0, 4, 11, 10, 11, 10, 10, 13, 7, 0, 2, 7, 5, 3, 5, 3, 0, 0, 0]}, "mean_frequency_cm-1": 143, "mean_frequency_by_element_cm-1": {"Ag": 74, "Sr": 125, "Se": 126, "F": 247}, "debye_temperature_of_the_mean_frequency_K": 274, "widest_gap_cm-1": 20, "branch_groups": [{"branches": 18, "range_cm-1": [0, 180], "kinetic_energy_percent": {"Ag": 33, "Se": 33, "Sr": 31}}, {"branches": 6, "range_cm-1": [200, 365], "kinetic_energy_percent": {"F": 93}}], "zero_point_energy_meV_per_atom": 26.6, "vibrational_free_energy_meV_per_atom": {"50 K": 26, "100 K": 20, "200 K": -4, "298 K": -39, "600 K": -190, "1000 K": -450}, "vibrational_entropy_J_per_K_mol_atoms": {"50 K": 5.9, "100 K": 15.5, "200 K": 29.6, "298 K": 38.8, "600 K": 55.8, "1000 K": 68.4}, "isochoric_heat_capacity_J_per_K_mol_atoms": {"50 K": 9.9, "100 K": 17.6, "200 K": 22.4, "298 K": 23.7, "600 K": 24.6, "1000 K": 24.8}, "isochoric_specific_heat_at_298_K_J_per_g_K": 0.324, "mean_on_site_force_constant_N_per_m": {"Ag": 42, "Sr": 92, "Se": 80, "F": 71}, "rms_displacement_along_one_axis_at_298_K_Å": {"Ag": 0.146, "Sr": 0.096, "Se": 0.1, "F": 0.105}, "rms_displacement_along_one_axis_at_0_K_Å": {"Ag": 0.051, "Sr": 0.043, "Se": 0.044, "F": 0.063}, "rms_displacement_by_axis_at_298_K_Å": {"Ag": {"c": 0.142, "perpendicular to c": 0.147}, "Sr": {"c": 0.104, "perpendicular to c": 0.093}, "Se": {"c": 0.102, "perpendicular to c": 0.099}, "F": {"c": 0.109, "perpendicular to c": 0.102}}}, "ground_state": {"method": "r²SCAN", "program": "dft", "energy_above_hull_meV_per_atom": 0, "magnetic_order": "none"}, "notes_on_the_results": {"notes": ["The zone's boundary is listed only where a wave doubles the cell. The softest mode there has 91% of its kinetic energy on Ag, and moves the atoms mostly perpendicular to c. Ag moves furthest."]}, "run_times": {"this_property": ["r²SCAN single point, 9 runs (8 atoms, 128 k-points): 12 to 27 s each on 4 vCPUs (AMD EPYC), summing to 3.5 min.", "r²SCAN single point, 23 runs: from 13 s (16 atoms, 64 k-points) to 41 s (32 atoms, 32 k-points) on 16 vCPUs (AMD EPYC), summing to 8.8 min.", "r²SCAN DFPT permittivity and Born charges with their ground state (8 atoms, 100 k-points, further k-points of its own for the field's response): 81 s on 4 vCPUs (AMD EPYC).", "phonopy, phonon spectrum and thermal properties from given force constants (8 atoms): 2 s on 4 vCPUs (AMD EPYC).", "phonopy, phonon density of states from given force constants (8 atoms): 2 s on 4 vCPUs (AMD EPYC).", "phonopy, phonon dispersion from given force constants (8 atoms): 2 s on 4 vCPUs (AMD EPYC).", "Together these used 2.7 vCPU-hours."]}}